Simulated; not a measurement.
{"formula": "Ta6Mo5Mn", "space_group": "Immm", "property": "surface energy and work function", "of": {"face": "(0 1 1)", "terminations": ["Mn, with Ta at 0.49 Å beneath it as cut", "Ta, with Mo at 0.45 Å, Ta at 0.99 Å, Mo at 1.44 Å and Ta at 1.95 Å beneath it as cut"]}, "method": {"name": "r²SCAN on a slab", "program": "dft", "known_error": "In our r²SCAN tests on four faces of Fe and Ni, work functions were 0.25 to 1.0 eV too low, and Fe's mean surface energy matched measurement; other magnets' are untested."}, "notes": ["The slab was started in the crystal's magnetic order, and no other was tried at the face.", "The surface stress is rough: in our test on one face of a metal, it went from 0.8 to 1.9 N/m with the mesh and the thickness.", "The moments are sizes, for each element's outermost atoms, however deep those lie. Each is within a sphere whose radius is about 0.4 of its atom's shortest bond, so a change in that bond at the face changes the value by that alone.", "The slab's two sides differ, so its energy and stress are their means, and any pair of numbers is in the order of the terminations.", "The slab is bare and stoichiometric. A learned potential (PET-OMat) chose its cut and starting positions, from which r²SCAN relaxed it, with its middle held. A reconstruction may have been missed, and no other thickness was tried.", "The values leave out spin–orbit coupling.", "The remaining notes are on the crystal's structure and ground state.", "r²SCAN can give a metal moments that are too large, or that the real one lacks, and can choose the wrong order."], "values": {"mean_surface_energy_J_per_m2": 3.09, "work_function_eV": [3.88, 3.74], "mean_tensile_surface_stress_averaged_over_directions_N_per_m": 2.3, "outer_atoms_move_out_from_slab_middle_A": [{"Mn": -0.01}, {"Ta": -0.22}], "moment_within_spheres_of_topmost_atoms_μB": [{"Mn": 4.04}, {"Mn": 2.94}], "their_moment_within_spheres_in_the_crystal_μB": [{"Mn": 2.95}, {"Mn": 2.95}]}, "structure": {"cell": {"a": 4.527, "b": 6.416, "c": 13.613}, "sites": [["Ta", "4g", 0, 0.2459, 0], ["Ta", "8l", 0, 0.252, 0.3323], ["Mo", "2b", 0, 0.5, 0.5], ["Mo", "4i", 0, 0, 0.1673], ["Mo", "4j", 0.5, 0, 0.3375], ["Mn", "2c", 0.5, 0.5, 0]], "relaxed_in": "r²SCAN", "starting_structure": "a calculated one from the Alexandria database", "slab": {"atoms": 48, "thickness_A": 11.6, "surface_cell": {"a": 7.86, "b": 9.05, "gamma": 106.9}}}, "ground_state": {"method": "r²SCAN", "program": "dft", "energy_above_hull_meV_per_atom": 25, "magnetic_order": "antiferromagnetic"}, "notes_on_the_results": {"notes": ["The cut breaks 23.5 Ta–Mo (2.75 to 2.79 Å), 14.7 Ta–Ta (3.18 to 3.26 Å), 11.7 Ta–Mn (2.79 to 2.80 Å), 8.8 Mo–Mn (3.16 to 3.21 Å) and 5.9 Mo–Mo (3.21 Å) bonds per nm², for the two new faces together.", "Another cut of this face gives 3.08 J/m²."]}, "run_times": {"this_property": ["The learned potential PET-OMat, first guess at the structure, which DFT may not use (24 atoms): 9 s on 4 vCPUs (AMD EPYC).", "The learned potential PET-OMat, screening and relaxations of candidate slabs, 3 runs (at most 96 atoms): from 71 s (1 face) to 3.7 min (11 faces) on 16 vCPUs (AMD EPYC), summing to 6.3 min.", "r²SCAN relaxation in a fixed cell, 5 runs (spin-polarised, cell with vacuum): from 4.4 min (48 atoms, 20 k-points, 8 steps) to 11 min (48 atoms, 20 k-points, 9 steps) on 16 vCPUs, summing to 38 min.", "r²SCAN single point, 9 runs (spin-polarised): from 76 s (24 atoms, 648 k-points) to 11 min (96 atoms, 36 k-points, cell with vacuum) on 16 vCPUs, summing to 33 min.", "Together these used 21 vCPU-hours.", "These runs were for 5 cuts of its faces together."]}}